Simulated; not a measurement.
{"formula": "Ag2GeTe2S", "space_group": "Cmc2_1", "property": "Seebeck coefficient against doping and temperature", "of": {"carriers": "holes"}, "method": {"name": "Boltzmann equation at a constant relaxation time, on r²SCAN's bands with spin–orbit coupling and without rVV10", "program": "The DFT code and BoltzTraP2 26.3.1", "known_error": "In our tests on 18 doped crystals with gaps under 1 eV in r²SCAN, it missed 76 measured coefficients by 24 μV/K in the median, and nine in ten by under 100."}, "notes": ["The undoped values hang on the gap, and the coefficient above all on the assumption that electrons and holes have the same relaxation time.", "Each mass is that of one parabolic band with as many holes and the same conductivity or Seebeck coefficient. Those are of the holes alone, and count the undoped crystal's own among them.", "The values without an axis are for grains of all orientations side by side.", "While one sign of carrier conducts, the coefficient depends on how the relaxation time changes with energy, and not on its length. The second set of values has scattering in proportion to the density of states, which in doped crystals missed measurements by more, nearly always falling short, and sometimes had the wrong sign.", "The highest power factor is sought among the dopings of 10¹⁷ to 10²¹ per cm³ that give the coefficient the carriers' own sign, and leave the Fermi level within 0.5 eV of the gap.", "Doping only moves the Fermi level in the static crystal's bands, which is crude at 10²¹ per cm³. Phonon drag and polarons are left out, and whether the crystal can be so doped or so heated isn't calculated.", "The remaining notes are on the crystal's structure and ground state.", "r²SCAN+rVV10 puts Cu's and Ag's filled d levels too high, so such a compound's gap is typically 0.6 to 1.1 eV too narrow, and can close."], "caution": "Some of these results are doubtful; see the notes after them.", "structure": {"cell": {"a": 13.102, "b": 7.352, "c": 6.824}, "sites": [["Ag", "8b", 0.1386, 0.1679, 0], ["Ge", "4a", 0, 0.355, 0.4977], ["Te", "8b", 0.1633, 0.1932, 0.3988], ["S", "4a", 0, 0.3616, 0.8517]], "relaxed_in": "r²SCAN+rVV10", "starting_structure": "a calculated one from the Alexandria database"}, "values": {"net_doping_per_cm3": [1e+18, 1e+19, 1e+20, 1e+21], "seebeck_coefficient_microvolt_per_K": {"300 K": [430, 348, 160, 49], "600 K": [-109, 176, 240, 92], "900 K": [-50, 3, 236, 123]}, "seebeck_coefficient_with_scattering_by_density_of_states_microvolt_per_K": {"300 K": [-358, 270, 129, 18], "600 K": [-193, -238, 93, 35], "900 K": [-138, -148, -115, 49]}, "seebeck_coefficient_by_axis_microvolt_per_K": {"a": {"300 K": [499, 339, 148, 33], "600 K": [54, 291, 218, 73], "900 K": [78, 129, 241, 106]}, "b": {"300 K": [406, 384, 194, 55], "600 K": [-145, 158, 270, 90], "900 K": [-86, -31, 241, 116]}, "c": {"300 K": [310, 346, 164, 64], "600 K": [-184, 53, 255, 115], "900 K": [-116, -72, 225, 145]}}, "conductivity_over_relaxation_time_1e18_per_ohm_m_s": {"300 K": [0.029, 0.26, 2.6, 23], "600 K": [0.42, 0.4, 2.5, 22], "900 K": [1.4, 1.4, 2.6, 20]}, "conductivity_over_relaxation_time_by_axis_1e18_per_ohm_m_s": {"a": {"300 K": [0.049, 0.47, 4.5, 27], "600 K": [0.35, 0.51, 3.8, 25], "900 K": [1.3, 1.4, 3.4, 23]}, "b": {"300 K": [0.014, 0.12, 1.3, 21], "600 K": [0.3, 0.26, 1.6, 18], "900 K": [1.1, 1.1, 1.9, 16]}, "c": {"300 K": [0.026, 0.2, 2.0, 23], "600 K": [0.62, 0.44, 2.1, 23], "900 K": [1.9, 1.8, 2.5, 21]}}, "undoped_seebeck_coefficient_microvolt_per_K": {"300 K": -279, "600 K": -137, "900 K": -56}, "undoped_seebeck_coefficient_with_scattering_by_density_of_states_microvolt_per_K": {"300 K": -356, "600 K": -184, "900 K": -136}, "undoped_seebeck_coefficient_by_axis_microvolt_per_K": {"a": {"300 K": -81, "600 K": 11, "900 K": 72}, "b": {"300 K": -324, "600 K": -171, "900 K": -91}, "c": {"300 K": -344, "600 K": -197, "900 K": -120}}, "undoped_conductivity_over_relaxation_time_1e18_per_ohm_m_s": {"300 K": 0.028, "600 K": 0.45, "900 K": 1.4}, "undoped_conductivity_over_relaxation_time_by_axis_1e18_per_ohm_m_s": {"a": {"300 K": 0.019, "600 K": 0.35, "900 K": 1.3}, "b": {"300 K": 0.018, "600 K": 0.32, "900 K": 1.1}, "c": {"300 K": 0.046, "600 K": 0.68, "900 K": 1.9}}, "undoped_carriers_of_each_sign_per_cm3": {"300 K": 1.2e+17, "600 K": 3.5e+18, "900 K": 2.2e+19}, "fermi_level_below_the_valence_band_top_eV": {"300 K": [-0.1, -0.04, 0.04, 0.23], "600 K": [-0.18, -0.13, 0.0, 0.21], "900 K": [-0.19, -0.18, -0.06, 0.18]}, "conductivity_mass_in_electron_masses": {"300 K": [1.1, 1.1, 1.1, 1.2], "600 K": [1.1, 1.1, 1.1, 1.3], "900 K": [1.2, 1.2, 1.2, 1.4]}, "seebeck_mass_in_electron_masses": {"300 K": [1.5, 1.5, 1.4, 1.7], "600 K": [1.5, 1.5, 1.5, 1.6], "900 K": [1.5, 1.5, 1.5, 1.6]}, "highest_power_factor_over_relaxation_time_1e10_W_per_m_K2_s": {"300 K": 6.7, "600 K": 20, "900 K": 31}, "doping_at_that_power_factor_per_cm3": {"300 K": 1e+20, "600 K": 6e+20, "900 K": 7e+20}, "seebeck_coefficient_at_that_power_factor_microvolt_per_K": {"300 K": 146, "600 K": 120, "900 K": 148}, "gap_of_these_bands_eV": 0.22}, "ground_state": {"method": "r²SCAN+rVV10", "program": "dft", "energy_above_hull_meV_per_atom": 59, "magnetic_order": "none"}, "notes_on_the_results": {"notes": ["The undoped crystal's own electrons and holes change the coefficient by 10 μV/K or more up to 10¹⁸ per cm³ at 300 K, up to 10¹⁹ at 600 K and up to 10²⁰ at 900 K, and the second set's often at heavier doping and lower temperature too. Those values, of which some even have their sign reversed, hang on the gap, and on giving electrons and holes the same relaxation time. r²SCAN usually makes a gap too narrow. HSE06 gives these bands a gap of 0.62 eV.", "The bands have a gap of 0.22 eV, against a gap of 0.25 eV without spin–orbit coupling.", "Within 0.3 eV of their top, the valence bands have maxima at the zone-boundary point k = (1, 0, 0) (one valley) and at a point near k = (0.02, 0.05, 0.43) (2 valleys, in one spin–orbit branch, 0.29 eV lower). Here k is in the reciprocal axes of the conventional cell. Valleys with a barrier of under 15 meV between them count as one. Where the coupling parts the spins, a valley that is named for a point may lie beside it. Where two bands cross, the interpolation can make the crossing look like a valley.", "The sums count the calculated bands' states within 1.2 eV of the band edges, with BoltzTraP2's limit on the Fermi function's argument (fd._FD_XMAX) set to 60. For the second set, our script finds the mean squared velocity at each energy in bins of 0.005 meV, on up to eight randomly shifted k-meshes.", "BoltzTraP2 interpolated the bands from 212 k-points that symmetry leaves distinct, and misses further points near the edges by about 2 meV. As a check, the sums were repeated with those further points in the interpolation, and on a coarser mesh of the interpolated bands, each time with other random shifts. That changes the given tables of Seebeck coefficients and conductivities by 5% or less, with a coefficient's size taken as at least 86 μV/K and at most 500."]}, "run_times": {"this_property": ["r²SCAN single point, 2 runs (12 atoms): 17 s (36 k-points) and 28 s (120 k-points) on 4 vCPUs (AMD EPYC).", "r²SCAN single point with band energies, 2 runs (12 atoms, 72 k-points): 29 s (bands at 22 k-points) and 3.0 min (bands at 86 k-points) on 4 vCPUs (AMD EPYC).", "r²SCAN+SOC single point with band energies, 4 runs (12 atoms, 72 k-points): from 32 s (bands at 30 k-points) to 95 s (bands at 124 k-points) on 16 vCPUs (AMD EPYC), summing to 3.6 min.", "BoltzTraP2, band interpolation and Boltzmann transport, 3 runs (12 atoms, 14 bands): from 26 s (248 irreducible k-points) to 52 s (212 irreducible k-points) on 4 vCPUs (Intel Xeon), summing to 1.8 min.", "BoltzTraP2, band interpolation and search for valleys (12 atoms, 14 bands, 212 irreducible k-points): 5 s on 4 vCPUs (AMD EPYC).", "Together these used 83 vCPU-minutes."]}}